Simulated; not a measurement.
{"formula": "Hf2ZrTaCo8", "space_group": "R3m", "property": "Bader charges", "method": {"name": "r²SCAN, with Bader's analysis of the density", "program": "our DFT code", "known_error": "In our tests on over 100 crystals, our DFT code's and VASP's mean charges of an element differed by 0.01 e in the median, and by about 0.3 e at most, in perchlorates, where our DFT code's match a calculation with all the electrons."}, "notes": ["Sites are numbered by element in the order of the structure's list, and are given only where an element's atoms differ by 0.05 e or more.", "A Bader charge is not an oxidation state: in a salt it's usually smaller, and in an alloy it also counts how the atoms share the space.", "Our own script averages the atoms' charges, and gives any maximum of the density on a bond between two like atoms of a non-metal or metalloid to those atoms.", "Electrons between the atoms, as in an electride, count as an atom's unless the density has a maximum there.", "The values leave out spin–orbit coupling.", "The remaining notes are on the crystal's structure and ground state.", "r²SCAN puts the magnetic metals Cr, Fe and Co too low in energy beside many of their compounds, so one that has been made can seem unstable, most of all where that element is among its competing phases.", "r²SCAN can give a metal moments that are too large, or that the real one lacks, and can choose the wrong order."], "structure": {"cell": {"a": 4.859, "c": 23.76}, "sites": [["Hf", "3a", 0, 0, 0], ["Hf", "3a", 0, 0, 0.377], ["Zr", "3a", 0, 0, 0.5036], ["Ta", "3a", 0, 0, 0.8754], ["Co", "3a", 0, 0, 0.1897], ["Co", "3a", 0, 0, 0.6894], ["Co", "9b", 0.1664, 0.8336, 0.773], ["Co", "9b", 0.1667, 0.8333, 0.2725]], "relaxed_in": "r²SCAN", "starting_structure": "a calculated one, made by putting other elements into a structure from the Materials Project or the Crystallography Open Database and relaxing it with the learned potential PET-OMat"}, "values": {"mean_charges_e": {"Hf": 1.43, "Zr": 1.45, "Ta": 0.83, "Co": -0.64}, "charges_of_unlike_sites_e": {"Co1": -0.58, "Co2": -0.7, "Co3": -0.66, "Co4": -0.63}, "mean_basin_volumes_Å3": {"Hf": 13.5, "Zr": 13.0, "Ta": 15.6, "Co": 13.3}}, "ground_state": {"method": "r²SCAN", "program": "our DFT code", "energy_above_hull_meV_per_atom": 63, "magnetic_order": "ferromagnetic"}, "run_times": {"this_property": ["Our DFT code, r²SCAN single point with Bader charges (12 atoms, 784 k-points, spin-polarised): 1.9 min on 16 vCPUs (AMD EPYC)."]}}